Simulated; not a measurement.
{"formula": "Co2FeGe", "space_group": "Fm-3m", "property": "relaxed structure and ground state", "method": {"name": "optB88-vdW", "program": "VASP 6.6.1", "in_general": "The crystal is relaxed with density functional theory in VASP, a plane-wave PAW code, using optB88-vdW, a nonlocal van der Waals functional, with spin. DFT starts from a learned potential's guess (PET-MAD or PET-OMat) where that lies near the starting structure, and from the starting structure too where the guess goes far. A few collinear magnetic orders are tried wherever a moment survives, and the relaxation keeps the starting symmetry unless such an order lowers it. All this is at 0 K, for perfectly ordered crystals, without zero-point energy, spin–orbit coupling or a Hubbard U. VASP gives the energies, forces and stresses, and our own optimiser moves the atoms and the cell, with the stress corrected for the finite cutoff.", "caveats": ["This functional's exchange is a GGA's, which makes a magnetic insulator's gap far too narrow, or closes it. In our test rev-vdW-DF2 gave NiCl₂ 1.0 eV, where HSE06 gave 4.2."]}, "notes": ["This functional's exchange is a GGA's, which makes a magnetic insulator's gap far too narrow, or closes it. In our test rev-vdW-DF2 gave NiCl₂ 1.0 eV, where HSE06 gave 4.2."], "values": {"volume_Å3_per_atom": 11.75, "density_g_per_cm3": 8.7, "formation_energy_eV_per_atom": -0.114, "band_gap_eV": 0.0, "magnetic_order": "ferromagnetic", "net_spin_moment_μB_per_formula_unit": 5.55, "largest_atomic_spin_moment_μB": 2.82}, "structure": {"cell": {"a": 5.728}, "sites": [["Co", "8c", 0.25, 0.25, 0.25], ["Fe", "4a", 0, 0, 0], ["Ge", "4b", 0.5, 0.5, 0.5]], "relaxed_in": "optB88-vdW", "starting_structure": "a calculated one from the Materials Project", "before_relaxation": {"space_group": "Fm-3m", "cell": {"a": 5.703}, "sites": [["Co", "8c", 0.25, 0.25, 0.25], ["Fe", "4a", 0, 0, 0], ["Ge", "4b", 0.5, 0.5, 0.5]]}}, "notes_on_the_results": {"notes": ["Relaxed Co₂FeGe: space group Fm-3m, 4 atoms in the primitive cell, 11.75 Å³ per atom, 8.70 g/cm³", "Neighbours: Co has 4 Fe at 2.48 Å, 4 Ge at 2.48 Å and 6 Co at 2.86 Å. Fe has 8 Co at 2.48 Å and 6 Ge at 2.86 Å. Ge has 8 Co at 2.48 Å and 6 Fe at 2.86 Å.", "Formation energy: −0.114 eV per atom, from ferromagnetic hcp Co (space group P6_3/mmc), ferromagnetic bcc Fe (space group Im-3m) and Ge (space group Fd-3m).", "Magnetism: ferromagnetic, with a net moment of 5.55 μB per formula unit (μ₀M = 1.376 T). The moments within atomic spheres, whose radii are about 0.4 of each atom's shortest bond and so grow with it, are Co 1.37, Fe 2.82 μB.", "This is the lowest state found from nine collinear starts. On the structure relaxed from parallel spins, rougher runs with fewer k-points give the states these energies in meV per Co or Fe atom, by the share of pairs that are opposed: parallel, 0; 1/4 of Co–Fe at 2.48 Å and 1/3 of Co–Co at 2.86 Å (1.0 μB on Co), +75; 1/4 of Co–Fe at 2.48 Å and half of Co–Co at 2.86 Å (1.0 μB on Co), +87. With each relaxed and with the full k-points, the best other state of short period lies 78 meV per Co or Fe atom higher. An order that turns over less often, as with two layers up and two down, or unevenly, as with one spin in four, lies closer to parallel spins, at +60 meV per Co or Fe atom with the full k-points, but isn't counted as the best other state. The list leaves out further states, from +126 up.", "Band gap (optB88-vdW): none, so it is a metal. The density of states at the Fermi level, averaged over about 0.1 eV, is 0.85 per eV per atom. Its spin polarisation is 55%, in favour of the minority spin."]}, "run_times": {"this_calculation": ["VASP, optB88-vdW single point, 11 runs: from 22 s (4 atoms, 5×5×5 k-mesh, spin-polarised, light settings) to 4.0 min (8 atoms, 500 k-points, spin-polarised) on 16 vCPUs, summing to 21 min.", "VASP, optB88-vdW single point, 2 runs (16 atoms, spin-polarised): 4.6 min (128 k-points, light settings) and 8.6 min (240 k-points) on 32 vCPUs (AMD EPYC).", "The learned potential PET-OMat, finite-difference Hessian to precondition DFT's relaxation, 6 runs: from 11 s (4 atoms) to 12 s (8 atoms) on 4 vCPUs (AMD EPYC), summing to 67 s.", "VASP, optB88-vdW relaxation, 5 runs (spin-polarised): from 2.8 min (4 atoms, 432 k-points, 3 steps) to 11 min (8 atoms, 216 k-points, 5 steps) on 16 vCPUs, summing to 35 min.", "VASP, optB88-vdW relaxation (16 atoms, 108 k-points, spin-polarised, 6 steps): 20 min on 32 vCPUs (AMD EPYC).", "VASP, optB88-vdW single point with band energies (4 atoms, 13×13×13 k-mesh, bands at 96 k-points, spin-polarised): 1.9 min on 16 vCPUs (AMD EPYC).", "Together these used 33 vCPU-hours."]}}